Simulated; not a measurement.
{"formula": "LaMnSbO", "space_group": "P4/nmm", "property": "Mössbauer parameters", "of": {"nucleus": "121Sb"}, "method": {"name": "r²SCAN", "program": "dft", "known_error": "In our tests its isomer shifts missed 16 measured ones by 0.5 mm/s on average, and its quadrupole couplings missed 83 measured ones of various elements, three of them Sb's, by 10% in the median."}, "notes": ["The parameters are for atoms at rest. Velocities are for the γ ray of 37.13 keV. The coupling is eQVzz, for the ground level's tabulated quadrupole moment Q of −543 mb (Stone, IAEA, INDC(NDS)-0833, 2021).", "The hyperfine field rests on the calculated magnetic order, leaves out its orbital and dipolar parts, and isn't given as a value. At Sb in Pd₂MnSb it was 15% too large (Phys. Rev. C 13, OSTI 7362589).", "The isomer shift is against InSb, from the density at the nucleus by a straight line that is fitted to the measured shifts of 16 sites. In our tests that line put InSb itself at +0.47 mm/s, and not at zero. How well it ranks similar crystals hasn't been tested.", "Spin–orbit coupling is left out, which can move the gradients at and beside Sb. In our tests it moved some heavy elements' by next to nothing, and Bi's in Bi₂Se₃ by over half.", "The gradients are those of the magnetic state, whose order, uneven filling of the orbitals or slight distortion can give a site a gradient or an asymmetry that the structure's symmetry forbids.", "The remaining notes are on the crystal's structure and ground state.", "r²SCAN can choose the wrong magnetic order, or give one to a crystal that really has none."], "caution": "The crystal's structure or ground state is in some doubt; see the notes after the results.", "values": {"sites": {"Sb": {"isomer_shift_mm_per_s": 1.31, "quadrupole_coupling_mm_per_s": 1.35, "Vzz_1e21_V_per_m2": -3.08, "asymmetry": 0, "Vzz_axis": "along c", "contact_hyperfine_field_T": null}}}, "structure": {"origin_choice": 2, "cell": {"a": 4.246, "c": 9.614}, "sites": [["La", "2c", 0.25, 0.25, 0.3812], ["Mn", "2a", 0.75, 0.25, 0], ["Sb", "2c", 0.25, 0.25, 0.8221], ["O", "2b", 0.75, 0.25, 0.5]], "relaxed_in": "r²SCAN", "starting_structure": "a calculated one from the Materials Project"}, "ground_state": {"method": "r²SCAN", "program": "dft", "energy_above_hull_meV_per_atom": 0, "magnetic_order": "antiferromagnetic"}, "notes_on_the_results": {"notes": ["At Sb the calculation gives a contact hyperfine field of zero.", "By Löwdin's projections, Sb's valence shell holds 1.66 s and 4.26 p electrons, of which the p orbital along the axis of Vzz holds 1.44 electrons, and the two across it 1.41 each on average. These counts move charge from anions to cations, so they compare only between sites with like neighbours, and to about 0.03 electron. In our tests an imbalance of under 0.2 electron followed the gradient poorly. In a few test crystals an s electron was worth about −19 mm/s of shift, and a p electron +1.", "The remaining notes are on the crystal's structure and ground state.", "Without a U, the gap in r²SCAN of a compound with moments on an open d shell can be several times too narrow."]}, "run_times": {"this_property": ["r²SCAN single point with electric field gradients (8 atoms, 216 k-points, spin-polarised): 39 s on 4 vCPUs (AMD EPYC).", "r²SCAN single point (8 atoms, 216 k-points, spin-polarised): 42 s on 4 vCPUs (AMD EPYC).", "Together these used 5.4 vCPU-minutes."]}}